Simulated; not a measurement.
{"formula": "Fr4NpF10", "space_group": "I4/m", "property": "magnetic ground state among collinear orders", "method": {"name": "r²SCAN", "program": "dft", "known_error": "On compounds of Ce, Yb and the actinides in our tests, it told rightly whether a magnet has a net moment or is an antiferromagnet in 29 of 41, and gave moments to 30 of 43 that have no magnetic order."}, "notes": ["The moments are spins alone, and a site's is that within a sphere whose radius is about 0.4 of its atom's shortest bond.", "The values with spin–orbit coupling rest on a further run, with no atom moved and the spins started along c. All the others leave it out. A small change in an actinide's spin doesn't show that the coupling matters little.", "Nearly all the compounds of Fr from which the hull is built are copies of like elements' compounds, so a missing competing phase is likelier than usual.", "A partly filled 5f shell has several states in r²SCAN, and a calculation can end in one that is up to 0.1 eV per atom above the lowest, with another gap and another ranking of the magnetic orders.", "The moments on neptunium are the spins alone, without the orbital moment, which opposes the spin and is usually as large or larger. The real moments on neptunium, and their order, may be quite different, or they may vanish.", "r²SCAN puts the filled 5f levels of neptunium too high and the empty ones too low, so the real gap may be much wider than r²SCAN's, as it was by 1.5 to 2 eV in our tests of three dioxides.", "With spin–orbit coupling a gap in r²SCAN is usually too narrow, so it needn't be nearer the real one than the gap without."], "caution": "Some of these results are doubtful; see the notes after them.", "structure": {"cell": {"a": 10.389, "c": 6.904}, "sites": [["Fr", "8h", 0.1966, 0.4046, 0], ["Np", "2a", 0, 0, 0], ["F", "4d", 0, 0.5, 0.25], ["F", "16i", 0.078, 0.1471, 0.1779]], "relaxed_in": "r²SCAN", "starting_structure": "a guess, made by putting other elements into another crystal's structure, with its cell estimated from like compounds, by learned potentials and a fit to DFT's volumes"}, "values": {"magnetic_order": "ferromagnetic", "kind_of_order_is_decided_in_this_method": false, "net_moment_μB_per_formula_unit": 1.0, "magnetisation_T": 0.031, "site_moments_μB": {"Np": 0.97}, "with_spin_orbit": {"sizes_of_spin_moments_μB": {"Np": 0.9}, "net_spin_moment_μB_per_formula_unit": 0.94}, "without_it_on_the_same_k_points": {"sizes_of_spin_moments_μB": {"Np": 0.97}, "net_spin_moment_μB_per_formula_unit": 1.0}, "list_of_orders_from_another_structure_or_filling": [{"order": "spins opposed in all of the Np–Np pairs at 6.89 Å and half at 8.12 Å", "energy_meV_per_magnetic_atom": -201}, {"order": "spins opposed in none of the Np–Np pairs at 6.89 Å and all at 8.12 Å", "energy_meV_per_magnetic_atom": -201}, {"order": "spins opposed in none of the Np–Np pairs at 6.89 Å and half at 8.12 Å", "energy_meV_per_magnetic_atom": -199}, {"order": "parallel spins", "energy_meV_per_magnetic_atom": 0}]}, "ground_state": {"method": "r²SCAN", "program": "dft", "energy_above_hull_meV_per_atom": 0}, "notes_on_the_results": {"notes": ["By their coarse meshes of k-points, the list's energies can be several meV off.", "The magnetic order is undecided, since the lowest states are too close to rank with confidence. One of them has opposed spins and no net moment, and the values are for another.", "This is the lowest state found from five collinear starts. The list's distances and energies, per Np, are from rougher runs with fewer k-points, on the structure to which parallel spins first relaxed. With the two compared states relaxed and with the full k-points, the best other state lies within 0.1 meV per Np of it. The list leaves out the state without moments, which lies at +474. In the list, the state at 0 is a metal.", "Parallel spins gain 197 meV per Np by a distortion that changes the crystal's symmetry, to which an opposed order led, and the comparison allows for that. Much of that gain may come from another filling of the f orbitals, and not from the atoms' moves.", "The list is from before parallel spins gained 197 meV per Np, so its differences hold much of that gain, and aren't couplings of the spins."]}}